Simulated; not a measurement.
{"formula": "CaRh2Zn9", "space_group": "I4_1/amd", "property": "relaxed structure and formation energy", "method": {"name": "r²SCAN", "program": "dft", "known_error": "On alloys and other crystals with few anions or none in our tests, it missed measured formation enthalpies by 0.05 eV per atom and volumes by 1.5% on average. Its competing phases and elements may have used any of our builds. Put on one zero, their energies agreed within 0.13 meV per atom in nine of ten, but about one magnetic run in fifty ended in another state."}, "notes": ["A learned potential took the relaxation's first steps, and DFT finished it. No distortion of lower symmetry was looked for, except any that an order of spins or orbitals brings, so the crystal may be unstable against one.", "The hull is built from a list of measured and predicted phases of these elements, in the same method. Most of those were relaxed by a learned potential and then loosely by DFT, which in a few left the potential's cell as it was.", "In our tests the cohesive energies of 22 transition metals missed by 0.4 eV per atom on average, and a compound carries its elements' errors in proportion.", "The states at the Fermi level are averaged over about 0.1 eV.", "A label such as Zn1 counts that element's sites, in the structure's order.", "The formation energy is relative to fcc Ca, fcc Rh and hcp Zn.", "Our list of phases has no other structure of this formula, so none was compared."], "structure": {"origin_choice": 2, "cell": {"a": 10.42, "c": 6.889}, "sites": [["Ca", "4a", 0, 0.75, 0.125], ["Rh", "8d", 0, 0, 0.5], ["Zn", "4b", 0, 0.25, 0.375], ["Zn", "32i", 0.1219, 0.0419, 0.1834]], "relaxed_in": "r²SCAN", "before_relaxation": {"source": "a calculated one from the Alexandria database", "space_group": "I4_1/amd", "origin_choice": 2, "cell": {"a": 10.543, "c": 7.003}, "sites": [["Ca", "4a", 0, 0.75, 0.125], ["Rh", "8d", 0, 0, 0.5], ["Zn", "4b", 0, 0.25, 0.375], ["Zn", "32i", 0.1215, 0.042, 0.183]]}}, "values": {"formation_energy_eV_per_atom": -0.336, "energy_above_hull_meV_per_atom": 22, "cohesive_energy_eV_per_atom": 2.52, "band_gap_eV": 0.0, "states_at_fermi_level_per_eV_per_atom": 0.41, "unenhanced_sommerfeld_coefficient_mJ_per_K2_per_mol_of_atoms": 0.96, "density_g_per_cm3": 7.41, "volume_Å3_per_atom": 15.58, "magnetic_order": "none", "dimensions_of_bonding": 3, "is_polar": false, "nearest_neighbours_Å": {"Zn–Zn": 2.54, "Rh–Zn": 2.56, "Ca–Zn": 3.29}, "neighbours": {"Ca": "18 Zn (8 at 3.29, 8 at 3.32 and 2 at 3.44 Å) and 4 Rh at 3.67 Å", "Rh": "10 Zn (4 at 2.56, 4 at 2.59 and 2 at 2.74 Å) and 2 Ca at 3.67 Å", "Zn1": "4 Rh at 2.74 Å, 8 Zn at 2.84 Å and 2 Ca at 3.44 Å", "Zn2": "8 Zn at 2.54 to 2.93 Å, 2 Rh at 2.56 and 2.59 Å and 2 Ca at 3.29 and 3.32 Å"}, "lowest_mixture_of_other_formulas": [{"formula": "RhZn3", "space_group": "I4/mmm", "share_of_atoms": 0.5, "formation_energy_eV_per_atom": -0.386, "structure_is_from": "Alexandria"}, {"formula": "CaZn5", "space_group": "P6/mmm", "share_of_atoms": 0.375, "formation_energy_eV_per_atom": -0.263, "structure_is_from": "the Materials Project"}, {"formula": "CaRh2Zn3", "space_group": "P6/mmm", "share_of_atoms": 0.125, "formation_energy_eV_per_atom": -0.538, "structure_is_by_analogy": true}], "energy_above_that_mixture_meV_per_atom": 22}, "notes_on_the_results": {"notes": ["No lower state came from starting with parallel or opposed spins."]}, "run_times": {"relaxation_and_ground_state": ["The learned potential PET-MAD, first guess at the structure, which DFT may not use (24 atoms): 10 s on 4 vCPUs (AMD EPYC).", "r²SCAN single point, 2 runs (24 atoms): 22 s (96 k-points, light settings) and 31 s (32 k-points, spin-polarised) on 4 vCPUs (Intel Xeon).", "r²SCAN single point, 9 runs: from 6 s (24 atoms, 96 k-points, spin-polarised, light settings) to 65 s (48 atoms, 48 k-points, spin-polarised, light settings) on 16 vCPUs, summing to 4.2 min.", "r²SCAN relaxation (24 atoms, 108 k-points, 5 steps): 10 s on 16 vCPUs (AMD EPYC).", "r²SCAN single point with band energies (24 atoms, 160 k-points, bands at 81 k-points): 15 s on 16 vCPUs (AMD EPYC).", "Together these used 78 vCPU-minutes."]}}